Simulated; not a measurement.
{"formula": "Ba2IrAuN", "space_group": "P4/mmm", "property": "Mössbauer parameters", "of": {"nucleus": "193Ir"}, "method": {"name": "r²SCAN+rVV10", "program": "dft", "known_error": "These runs use's own PAW data, which differ from the ground state's."}, "notes": ["Spin–orbit coupling is left out, which can move the gradients at and beside Ir and Au. In our tests it moved some heavy elements' by next to nothing, and Bi's in Bi₂Se₃ by over half."], "values": {"sites": {"Ir": {"isomer_shift_mm_per_s": 1.82, "quadrupole_splitting_mm_per_s": -9.26, "Vzz_1e21_V_per_m2": -60.0, "asymmetry": 0, "Vzz_axis": "along c (towards a neighbouring N)"}}}, "structure": {"cell": {"a": 5.722, "c": 3.76}, "sites": [["Ba", "2e", 0, 0.5, 0.5], ["Ir", "1a", 0, 0, 0], ["Au", "1c", 0.5, 0.5, 0], ["N", "1b", 0, 0, 0.5]], "relaxed_in": "r²SCAN+rVV10", "starting_structure": "a calculated one from the Open Quantum Materials Database"}, "ground_state": {"method": "r²SCAN+rVV10", "program": "dft", "energy_above_hull_meV_per_atom": 0, "magnetic_order": "none"}, "notes_on_the_results": {"notes": ["The parameters are for atoms at rest. Velocities are for the γ ray of 73 keV. The splitting has the sign of eQVzz, for the ground level's tabulated quadrupole moment Q of +751 mb (Stone, IAEA, INDC(NDS)-0833, 2021).", "By Löwdin's projections in the DFT code, Ir's d orbitals hold 7.75 electrons, and dxy + dx²−y² − (dxz + dyz)/2 − dz² is +0.90, with z along the axis of Vzz. These counts move charge from anions to cations, so they compare only between sites with like neighbours, and to about 0.03 electron. A positive imbalance makes Vzz more positive, but uneven p orbitals, which aren't counted, often outweigh it.", "The isomer shift is against Ir metal, from the density at the nucleus by a straight line that is fitted to the measured shifts of 7 sites. So few sites make the known error itself unsure, and five of them are complex ions, which we calculated in salts of our own choice."]}, "run_times": {"this_property": ["r²SCAN+rVV10 single point with electric field gradients (5 atoms, 3,000 k-points): 26 s on 4 vCPUs (Intel Xeon).", "r²SCAN+rVV10 single point with electric field gradients on a coarser k-mesh as a check (5 atoms, 1,536 k-points): 17 s on 4 vCPUs (Intel Xeon).", "r²SCAN+rVV10 single point (5 atoms, 648 k-points): 15 s on 4 vCPUs (AMD EPYC).", "Together these used 3.9 vCPU-minutes."]}}